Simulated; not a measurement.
{"material": "amorphous Al₅₂Si₄₈ oxide", "family": "amorphous high-κ oxides", "design": {"base": "Al", "second": "Si", "second_percent": 48, "third": null, "third_percent": 0, "fourth": null, "fourth_percent": 0, "nitrogen": 0}, "nominal_atomic_percent": {"Al": 18.98, "O": 63.5, "Si": 17.52}, "method": "One cell of this glass, which learned potentials quenched from the melt and DFT then relaxed. One cell's values scatter about the glass's. Springs kept the hot anions from pairing. So fast a quench leaves more disorder than a real glass has, and the composition may really crystallise or unmix. VASP then calculated the cells in r²SCAN+rVV10 at one k-point, without spin. A cell counts as relaxed if no force is over 0.15 eV/Å. A learned potential proposes how the ions follow a strain or a field, and directions in which it slides are pinned. That can leave one cell's modulus a fifth too high. The moduli are Voigt's averages, an upper bound. Neighbours are counted within 1.32 times the cation's usual distance to its three nearest anions, and their means are over the cations. The mean bond length averages each kind of bond's median. The formation energy is from the elements' crystals and molecules, whose runs had their own cutoff and k-meshes, with no correction. The electrons' responses are plain r²SCAN's. The spectrum is of independent electrons on a finer mesh, with the empty bands raised by HSE06's shift. Tauc's line is fitted where α is 30,000 to 200,000 per cm, and no gap is given where it ends well below the cells' lowest transitions. The index is at 633 nm, from ε∞ in a finite field, with that spectrum's dispersion.", "check_against_measurements": {"summary": "Against measurements on dense films and bulk glasses of oxides and oxynitrides, this method's mean error, and its root-mean-square error in a change, were: density 1% low and 5% (45 cases); Young's modulus 18% low and 21% (29 cases); index 1% high and 3% (34 cases); dielectric constant κ 3% low and 37% (76 cases); Tauc gap 13% low and 23% (31 cases, and 1 with no value). Over amorphous materials of all sorts, they were 1% high and 2% for 50 bond lengths, and 1% high and 13% for 53 coordination numbers. No formation energy or thermal conductivity was compared.", "properties": {"density": {"bar": "met", "least_change_taken_as_resolved": "12%"}, "Young's modulus": {"bar": "missed, with an error in a change of 21% (23% among films), against a bar of 11% and 64% for predicting no change", "least_change_taken_as_resolved": "26%"}, "refractive index": {"bar": "missed, with an error in a change of 4.1% among films, against a bar of 3.5% and 19% for predicting no change", "least_change_taken_as_resolved": "7%"}, "dielectric constant κ": {"bar": "missed, with an error in a change of 37% (45% among films), against a bar of 15% and 90% for predicting no change", "least_change_taken_as_resolved": "57%"}, "Tauc gap": {"bar": "missed, with an error in a change of 23%, against a bar of 9% and 39% for predicting no change", "least_change_taken_as_resolved": "26%"}, "mean bond length": {"bar": "missed, with an error in a change of 2.7% among films, against a bar of 2% and 22% for predicting no change", "least_change_taken_as_resolved": "4%"}, "mean coordination number": {"bar": "missed, with an error in a change of 13% (15% among films), against a bar of 10% and 69% for predicting no change", "least_change_taken_as_resolved": "17%"}}}, "atoms_in_the_cell": {"Al": 18, "O": 61, "Si": 17}, "density_g_per_cm3": 2.777, "youngs_modulus_gpa": 93.703, "mean_coordination": 4.229, "mean_bond_length_angstrom": 1.725, "formation_energy_ev_per_atom": -3.044, "static_dielectric_constant": 6.348, "refractive_index": 1.591, "tauc_gap_ev": 6.272, "bulk_modulus_gpa": 58.944, "shear_modulus_gpa": 37.935, "electronic_dielectric_constant": 2.5, "hse06_gap_between_levels_at_gamma_ev": 5.946, "failures": [], "structure_from_the_learned_potential": {"cubic_cell_side_angstrom": 10.526, "positions_angstrom": {"Al": [[7.163, 1.313, 2.676], [0.377, 9.692, 1.28], [0.498, 9.596, 8.897], [10.401, 7.06, 6.601], [3.428, 5.37, 9.419], [8.327, 5.569, 3.059], [1.263, 4.221, 6.994], [3.694, 10.461, 8.304], [5.189, 7.318, 6.293], [2.915, 8.316, 0.158], [6.935, 1.318, 7.986], [7.854, 9.074, 1.477], [2.202, 6.903, 7.861], [3.394, 5.561, 5.455], [8.886, 5.124, 8.704], [10.084, 3.928, 1.021], [4.225, 2.603, 6.547], [4.79, 1.748, 3.965]], "O": [[5.635, 0.04, 8.466], [1.853, 0.235, 8.768], [8.328, 2.088, 3.606], [7.774, 0.994, 9.434], [3.281, 9.553, 6.881], [6.978, 4.829, 3.769], [1.037, 5.855, 6.184], [1.615, 2.752, 9.672], [3.281, 6.348, 3.927], [1.132, 2.455, 7.144], [3.027, 3.962, 6.146], [3.125, 7.111, 9.417], [1.248, 7.875, 3.642], [9.228, 2.553, 0.468], [9.502, 4.212, 2.708], [7.205, 8.787, 3.057], [8.098, 10.105, 5.299], [9.337, 6.787, 3.752], [0.736, 7.923, 7.944], [10.176, 10.307, 7.432], [5.271, 5.632, 5.582], [3.422, 2.081, 0.807], [9.992, 8.456, 5.514], [3.276, 4.593, 0.378], [3.482, 1.747, 7.994], [8.173, 8.898, 7.587], [1.17, 3.631, 1.462], [9.174, 8.101, 0.704], [2.001, 5.164, 8.364], [5.685, 2.344, 2.385], [5.931, 8.596, 5.383], [0.477, 2.075, 3.509], [9.854, 9.284, 2.733], [6.123, 0.414, 3.844], [3.205, 7.998, 1.821], [9.802, 4.074, 7.64], [1.757, 0.218, 4.825], [6.159, 7.222, 7.704], [9.756, 3.482, 5.259], [3.544, 9.017, 4.278], [1.243, 8.832, 10.485], [4.029, 9.513, 9.867], [5.346, 3.103, 5.076], [8.869, 6.458, 7.29], [7.775, 6.039, 1.491], [9.715, 5.357, 10.405], [5.751, 2.653, 7.727], [4.866, 4.904, 8.605], [7.478, 4.27, 6.247], [1.532, 0.164, 2.092], [8.07, 0.39, 1.434], [8.209, 1.86, 6.905], [10.058, 0.019, 10.374], [5.695, 3.103, 10.372], [5.529, 0.619, 0.627], [3.477, 6.927, 6.636], [7.49, 4.174, 8.946], [3.17, 1.835, 3.356], [7.962, 6.726, 9.424], [6.67, 8.927, 0.106], [4.191, 0.978, 5.546]], "Si": [[1.749, 1.076, 3.397], [5.011, 2.121, 0.894], [8.779, 3.315, 6.552], [6.314, 4.454, 5.141], [6.8, 9.516, 4.424], [8.687, 6.627, 0.355], [9.125, 9.636, 6.457], [8.823, 1.076, 0.078], [7.679, 7.431, 7.966], [9.677, 2.901, 3.756], [2.372, 3.285, 0.502], [10.205, 8.123, 3.795], [1.866, 1.831, 8.384], [2.862, 7.796, 3.377], [5.951, 3.804, 8.934], [5.629, 9.971, 10.052], [3.166, 10.158, 5.393]]}}, "structure_relaxed_by_dft": {"cubic_cell_side_angstrom": 10.506, "positions_angstrom": {"Al": [[7.148, 1.317, 2.682], [0.363, 9.654, 1.269], [0.493, 9.574, 8.88], [10.372, 7.041, 6.568], [3.419, 5.362, 9.401], [8.31, 5.567, 3.052], [1.257, 4.21, 6.982], [3.685, 10.439, 8.294], [5.172, 7.305, 6.304], [2.911, 8.3, 0.155], [6.926, 1.298, 7.956], [7.847, 9.058, 1.485], [2.187, 6.889, 7.84], [3.384, 5.546, 5.446], [8.873, 5.126, 8.692], [10.071, 3.927, 1.022], [4.218, 2.599, 6.538], [4.774, 1.744, 3.959]], "O": [[5.626, 0.033, 8.438], [1.853, 0.228, 8.76], [8.301, 2.1, 3.619], [7.75, 0.993, 9.417], [3.264, 9.529, 6.872], [6.957, 4.832, 3.754], [1.039, 5.842, 6.167], [1.598, 2.746, 9.661], [3.275, 6.319, 3.913], [1.122, 2.444, 7.127], [3.02, 3.951, 6.138], [3.116, 7.1, 9.392], [1.246, 7.859, 3.624], [9.212, 2.556, 0.468], [9.481, 4.214, 2.705], [7.176, 8.76, 3.053], [8.081, 10.093, 5.281], [9.312, 6.782, 3.767], [0.72, 7.901, 7.921], [10.166, 10.304, 7.423], [5.265, 5.625, 5.589], [3.412, 2.071, 0.8], [9.982, 8.458, 5.502], [3.274, 4.587, 0.381], [3.478, 1.748, 7.986], [8.159, 8.897, 7.566], [1.173, 3.632, 1.48], [9.189, 8.106, 0.71], [1.989, 5.153, 8.353], [5.672, 2.339, 2.383], [5.915, 8.583, 5.396], [0.46, 2.053, 3.482], [9.819, 9.285, 2.737], [6.104, 0.415, 3.845], [3.218, 7.975, 1.808], [9.791, 4.072, 7.634], [1.737, 0.209, 4.821], [6.135, 7.218, 7.722], [9.766, 3.482, 5.253], [3.538, 8.999, 4.263], [1.239, 8.805, 10.456], [4.027, 9.486, 9.848], [5.332, 3.098, 5.063], [8.837, 6.447, 7.249], [7.768, 6.054, 1.486], [9.713, 5.35, 10.39], [5.751, 2.638, 7.701], [4.839, 4.877, 8.569], [7.474, 4.255, 6.227], [1.527, 0.138, 2.082], [8.051, 0.395, 1.439], [8.212, 1.843, 6.889], [10.034, 0.017, 10.35], [5.692, 3.081, 10.344], [5.519, 0.606, 0.626], [3.463, 6.914, 6.619], [7.47, 4.193, 8.93], [3.156, 1.821, 3.349], [7.995, 6.74, 9.401], [6.68, 8.904, 0.104], [4.178, 0.975, 5.54]], "Si": [[1.736, 1.057, 3.384], [5.001, 2.109, 0.891], [8.778, 3.306, 6.54], [6.301, 4.447, 5.129], [6.777, 9.495, 4.422], [8.698, 6.629, 0.358], [9.117, 9.64, 6.44], [8.803, 1.078, 0.079], [7.665, 7.429, 7.947], [9.66, 2.904, 3.749], [2.366, 3.281, 0.509], [10.187, 8.12, 3.792], [1.858, 1.823, 8.373], [2.864, 7.77, 3.363], [5.939, 3.792, 8.909], [5.629, 9.942, 10.027], [3.154, 10.134, 5.383]]}}, "run_times": ["melt and quench on the learned potential PET-MAD-S 1.6 (with VASP's single points, to correct its pressure), 6 runs (96 to 104 atoms): 4,679 to 5,391 s each on 4 vCPUs (AMD EPYC).", "r²SCAN+rVV10 relaxation in VASP, 6 runs (96 to 104 atoms): 183 to 563 s each on 16 vCPUs (AMD EPYC).", "r²SCAN response to a field in VASP, 4 runs (96 to 104 atoms): 742 to 1,303 s each on 16 vCPUs (AMD EPYC).", "r²SCAN+rVV10 force constants in VASP, 4 runs (96 to 104 atoms): 412 to 605 s each on 16 vCPUs (AMD EPYC, Intel Xeon).", "r²SCAN+rVV10 elastic constants in VASP, 6 runs (96 to 104 atoms): 475 to 1,056 s each on 16 vCPUs (AMD EPYC, Intel Xeon).", "HSE06 levels in VASP, 4 runs (96 to 104 atoms): 97 to 135 s each on 16 vCPUs (AMD EPYC).", "r²SCAN optical spectrum in VASP, 4 runs (96 to 104 atoms): 302 to 648 s each on 16 vCPUs (AMD EPYC, Intel Xeon).", "r²SCAN response to a field in VASP (again, by damped steps, as the Born charges had missed their sum rule) (104 atoms): 1,266 s on 16 vCPUs (Intel Xeon)."]}